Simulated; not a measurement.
{"series": "surface segregation, as the face changes (dopant: Mg; its sublattice: cation sites; crystal: InP; cover: none)", "what_changes": "the face", "about": "These values are gathered from the members' own records, and the series may have further members that aren't given here. A pair of members is compared in the methods that have both. The methods disagree on it if two put it in opposite orders, each by more than any stated margin, and it's otherwise too close to tell if one is within that margin. Signs are counted likewise. A percentage is null where the mean size is within the margin. Agreement between methods doesn't show that they're right.", "quantities": [{"quantity": "the segregation energy from a deep layer to the lowest site in the outermost layer of the atoms that it replaces, with any cover left in place, in eV", "methods_and_checks": ["Plane-wave PAW DFT on slabs in the DFT code, with no zero-point terms. The structures were relaxed with r²SCAN+rVV10, and any other method is a single point on those. This sort of step missed our check against measurements. Against 6 measured segregation enthalpies on Si(001) and Ge(001), r²SCAN+rVV10 was off by 0.29 eV on average (53% of their mean size), and too low in 4. On the same structures the error was 0.30 eV (53%) in HSE06-D3(BJ), 0.26 eV (47%) in rev-vdW-DF2, 0.28 eV (51%) in RPBE. Of 9 differences over 0.3 eV between those cases, r²SCAN+rVV10 had the right sign in 8, and was off by 0.39 eV (72%) on average. The references are all one laboratory's, from growth that may not have reached equilibrium, and no compound was checked. RPBE has no dispersion term, so can put a state that dispersion binds, as it does a large adsorbed molecule, far too high. The methods' agreement is therefore also counted without it. "], "members": [{"member": "(001)-2×4 with mixed dimers", "r²SCAN+rVV10": 0.3, "HSE06-D3(BJ)": 0.26, "rev-vdW-DF2": 0.27, "RPBE": 0.29}, {"member": "(110)", "note": "The program warned of one of its states in HSE06-D3(BJ).", "r²SCAN+rVV10": -0.13, "HSE06-D3(BJ)": -0.37, "rev-vdW-DF2": 0.12, "RPBE": 0.15}], "agreement": {"margin": 0.03, "all methods but RPBE": {"on_each_member's_sign": {"agree": 1, "disagree": 1}, "on_each_pair's_order": {"agree": 1, "disagree": 0}}, "all methods": {"on_each_member's_sign": {"agree": 1, "disagree": 1}, "on_each_pair's_order": {"agree": 1, "disagree": 0}}, "HSE06-D3(BJ) against r²SCAN+rVV10": {"on_each_member's_sign": {"agree": 2, "disagree": 0}, "on_each_pair's_order": {"agree": 1, "disagree": 0}, "mean_difference": -0.14, "mean_absolute_difference_as_percent_of_the_mean_size": 65.1, "mean_absolute_difference_in_changes_between_members_as_percent_of_their_mean_size": 46.5}, "rev-vdW-DF2 against r²SCAN+rVV10": {"on_each_member's_sign": {"agree": 1, "disagree": 1}, "on_each_pair's_order": {"agree": 1, "disagree": 0}, "mean_difference": 0.11, "mean_absolute_difference_as_percent_of_the_mean_size": 65.1, "mean_absolute_difference_in_changes_between_members_as_percent_of_their_mean_size": 65.1}, "RPBE against r²SCAN+rVV10": {"on_each_member's_sign": {"agree": 1, "disagree": 1}, "on_each_pair's_order": {"agree": 1, "disagree": 0}, "mean_difference": 0.135, "mean_absolute_difference_as_percent_of_the_mean_size": 67.4, "mean_absolute_difference_in_changes_between_members_as_percent_of_their_mean_size": 67.4}}}, {"quantity": "the segregation energy from a deep layer to the lowest site in the second outermost layer of the atoms that it replaces, with any cover left in place, in eV", "methods_and_checks": ["Plane-wave PAW DFT on slabs in the DFT code, with no zero-point terms. The structures were relaxed with r²SCAN+rVV10, and any other method is a single point on those. This sort of step missed our check against measurements. Against 6 measured segregation enthalpies on Si(001) and Ge(001), r²SCAN+rVV10 was off by 0.29 eV on average (53% of their mean size), and too low in 4. On the same structures the error was 0.30 eV (53%) in HSE06-D3(BJ), 0.26 eV (47%) in rev-vdW-DF2, 0.28 eV (51%) in RPBE. Of 9 differences over 0.3 eV between those cases, r²SCAN+rVV10 had the right sign in 8, and was off by 0.39 eV (72%) on average. The references are all one laboratory's, from growth that may not have reached equilibrium, and no compound was checked. RPBE has no dispersion term, so can put a state that dispersion binds, as it does a large adsorbed molecule, far too high. The methods' agreement is therefore also counted without it. "], "members": [{"member": "(001)-2×4 with mixed dimers", "r²SCAN+rVV10": -0.13, "HSE06-D3(BJ)": -0.17, "rev-vdW-DF2": -0.09, "RPBE": -0.06}, {"member": "(110)", "note": "The program warned of one of its states in HSE06-D3(BJ).", "r²SCAN+rVV10": 0.02, "HSE06-D3(BJ)": 0.0, "rev-vdW-DF2": 0.06, "RPBE": 0.06}], "agreement": {"margin": 0.03, "all methods but RPBE": {"on_each_member's_sign": {"agree": 1, "disagree": 0, "too_close_to_tell": 1}, "on_each_pair's_order": {"agree": 1, "disagree": 0}}, "all methods": {"on_each_member's_sign": {"agree": 1, "disagree": 0, "too_close_to_tell": 1}, "on_each_pair's_order": {"agree": 1, "disagree": 0}}, "HSE06-D3(BJ) against r²SCAN+rVV10": {"on_each_member's_sign": {"agree": 1, "disagree": 0, "too_close_to_tell": 1}, "on_each_pair's_order": {"agree": 1, "disagree": 0}, "mean_difference": -0.03, "mean_absolute_difference_as_percent_of_the_mean_size": 40.0, "mean_absolute_difference_in_changes_between_members_as_percent_of_their_mean_size": 13.3}, "rev-vdW-DF2 against r²SCAN+rVV10": {"on_each_member's_sign": {"agree": 1, "disagree": 0, "too_close_to_tell": 1}, "on_each_pair's_order": {"agree": 1, "disagree": 0}, "mean_difference": 0.04, "mean_absolute_difference_as_percent_of_the_mean_size": 53.3, "mean_absolute_difference_in_changes_between_members_as_percent_of_their_mean_size": 0.0}, "RPBE against r²SCAN+rVV10": {"on_each_member's_sign": {"agree": 1, "disagree": 0, "too_close_to_tell": 1}, "on_each_pair's_order": {"agree": 1, "disagree": 0}, "mean_difference": 0.055, "mean_absolute_difference_as_percent_of_the_mean_size": 73.3, "mean_absolute_difference_in_changes_between_members_as_percent_of_their_mean_size": 20.0}}}]}